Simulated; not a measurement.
{"compound": "Al2(OSiMe3)2H4", "formula": "C6H22Al2O2Si2", "g_per_mol": 236.4, "ligands_with_charges_guessed_from_their_bond_lengths": {"OSiMe3": "C[Si](C)(C)[O-], bound by 1 O to 2 metal atoms", "H": "[H-], bound by 1 H"}, "crystal": "The start is a measured structure (Veith et al., 2002, Zeitschrift fuer Anorganische und Allgemeine Chemie 628 138; COD 1528949). As it's used here, it's in C2/c and is made of molecules that are joined by long bonds, with 2 C6H22Al2O2Si2 in a primitive cell.", "method": "Plane-wave PAW DFT in VASP 6.6.1, at 520 eV, without spin–orbit coupling. rev-vdW-DF2 relaxed the crystal, with its cell and in its starting symmetry unless a mode at Γ proved clearly unstable, and the free molecule. r²SCAN-D4, r²SCAN+rVV10 and, in all but the dearest crystals, PBE0-D4 are single points on those structures. The compound is taken to stay this crystal and to evaporate whole: melting, other crystal forms, the loss of a ligand and decomposition weren't calculated, so a value doesn't show that it can be sublimed. Each molecule is in a cube that keeps it over 9 Å from its images, with a dipole correction. The crystal's k-mesh is 2×2×2 for its energies, in a primitive cell of 7.6×9.7×10.4 Å. PBE0's exact exchange is cut off at 7 Å in both phases. No other size of molecule was tried in the vapour. Its vibrations weren't calculated, so it has no vapour pressure, and the crystal's stability is untested.", "known_errors": ["In a check against measurements, rev-vdW-DF2 met our marks for enthalpies and temperatures, but missed our mark for changes between like compounds. They're mostly halides, carbonyls, cyclopentadienyls and β-diketonates, with no amide or alkoxide. Some vibrations, single points and gases' shapes were redone after its first scores.", "On 69 measured crystals the enthalpy's mean error was 13% in rev-vdW-DF2, 13% in r²SCAN-D4, 19% in r²SCAN+rVV10 and 11% in PBE0-D4, with biases of +8%, +3%, +17% and +3%. Part of that is the measurements', as two of one compound differ by 13% on average, in the 39 that have several. In rev-vdW-DF2 the change between 92 like pairs was off by 14 kJ/mol (81% of its mean size), with the right sign in 40 of the 53 changes of 10 kJ/mol or more.", "On 29, the kelvins at which a measured pressure is reached were off by 8%, 12%, 8% and 12%, in that order of methods, and the pressures by a mean 1.0, 1.6, 1.0 and 1.7 powers of ten. For the 16 metal-organics, hypothetical packings included, log10 of the calculated pressure over the measured one averaged +1.2, +1.9, +0.1 and +2.4, and 9 M(acac)3's entropies of sublimation were 12 to 20% too high, which r²SCAN+rVV10's high enthalpies offset.", "Hypothetical packings were off by 24% in 25 enthalpies and 15% in 6 temperatures, in rev-vdW-DF2. The worst temperature, ZrBr4's, was off by -44%.", "A second DFT program, our DFT code, repeated 44 early crystals' static energies on the same structures. It differed by a mean 1.5% in r²SCAN+rVV10, but was always lower in rev-vdW-DF2: by 4 to 7% for compounds with carbon, and by up to 18% for halides.", "In small crystals, 680 eV (six tested) or finer grids (five) moved the static energies by 0.6% at most. Another 3 Å on the least vacuum and the mesh's least repeat (eleven) moved them by up to 0.3%, or 2% in SbI3. A larger cell for the vibrations moved six crystals' entropies by up to 1.6%, and their lowest optical modes by up to 7%, but in 39 whose first cell had forces of over 0.04 eV/Å it moved the entropy by up to 6%, and in 17 of those a low mode by 10 to 58%. ", "For a random 30 early molecules of over 35 atoms, a longer search of the gas's shapes, from another seed, gained at most 0.6 kJ/mol (0.3% of the static energy). "], "spin": {"net_unpaired_electrons": "0", "about": "No other spin of the crystal's own molecule was calculated. The monomer's spin was chosen separately."}, "sublimation": [{"change": "Al2(OSiMe3)2H4, crystal → Al2(OSiMe3)2H4, gas", "static_energy_kJ_per_mol": {"rev-vdW-DF2": 118.3, "r²SCAN-D4": 119.1, "r²SCAN+rVV10": 126.4, "PBE0-D4": 122.4, "range": "8.1 kJ/mol, 7% of their mean size"}, "enthalpy_at_298_K_kJ_per_mol_guessed_as_2RT_less": {"rev-vdW-DF2": 113.3, "r²SCAN-D4": 114.2, "r²SCAN+rVV10": 121.5, "PBE0-D4": 117.5, "range": "8.2 kJ/mol, 7% of their mean size"}}, {"change": "1/2 Al2(OSiMe3)2H4, crystal → AlC3H11OSi (the monomer), gas", "static_energy_kJ_per_mol": {"rev-vdW-DF2": 174.5, "r²SCAN-D4": 185.9, "r²SCAN+rVV10": 191.0, "PBE0-D4": 184.8, "range": "16.5 kJ/mol, 9% of their mean size"}, "enthalpy_at_298_K_kJ_per_mol_guessed_as_2RT_less": {"rev-vdW-DF2": 169.6, "r²SCAN-D4": 180.9, "r²SCAN+rVV10": 186.0, "PBE0-D4": 179.8, "range": "16.4 kJ/mol, 9% of their mean size"}}], "parts_of_the_first_static_energy_kJ_per_mol": {"parting_the_rigid_molecules_in_rev-vdW-DF2": 173.8, "their_relaxing_in_the_gas_in_rev-vdW-DF2": -55.5, "the_D4_term_of_r²SCAN-D4": 57.5, "the_D4_term_of_PBE0-D4": 100.3}, "in_rev-vdW-DF2": {"mean_bonds_Å": {"measured": {"Al–O": 1.849}, "relaxed_crystal": {"Al–O": 1.875}, "gas": {"Al–O": 1.86}}, "crystal": {"density_g_per_cm3": 1.113, "short_contacts_between_molecules_Å": {"Si···H": 2.99, "H···H": 2.28, "O···H": 2.59, "Al···Al": 2.76}, "space_group": "C2/c", "hall_symbol": "-C 2yc", "cell_Å_and_degrees": [19.274, 7.618, 9.736, 90.0, 99.205, 90.0], "fractional_sites": "Si 0.3716 0.1654 0.3600; Al 0.4952 0.8744 0.3898; O 0.4476 0.0690 0.4371; C 0.3858 0.2700 0.1935; C 0.3486 0.3387 0.4808; C 0.3024 0.9903 0.3318; H 0.3385 0.3440 0.1484; H 0.4298 0.3641 0.2115; H 0.3967 0.1742 0.1152; H 0.2977 0.3982 0.4368; H 0.3884 0.4438 0.4933; H 0.3441 0.2873 0.5848; H 0.3171 0.8835 0.2656; H 0.2521 0.0466 0.2807; H 0.2937 0.9323 0.4315; H 0.4664 0.6808 0.4065; H 0.0586 0.3936 0.2925"}, "gas": {"Al2(OSiMe3)2H4": {"search": "The learned potential OrbMol-v2 relaxed 16 shaken starts, with any groups turned, and no other isomer tried. DFT relaxed the shape that it has in the crystal's start, and the potential's lowest. The second ended lower, by 0.8 kJ/mol.", "ligand_atoms_at_bonding_distance": "Al has 2 H and 2 O (×2)", "dipole_D": 0.09, "structure_Å": "Si 1.494 1.502 2.022; Si -1.487 -1.492 -2.036; Al 0.874 -1.076 0.158; Al -0.892 1.043 -0.116; O 0.555 0.574 0.955; O -0.569 -0.605 -0.917; C 2.278 0.306 3.225; C 0.325 2.689 2.870; C 2.781 2.408 1.015; C -2.373 -0.243 -3.108; C -0.282 -2.532 -3.017; C -2.691 -2.552 -1.079; H 2.900 0.845 3.958; H 1.516 -0.262 3.781; H 2.931 -0.417 2.710; H 0.867 3.312 3.599; H -0.472 2.153 3.409; H -0.153 3.371 2.147; H 3.425 1.700 0.471; H 3.425 3.027 1.659; H 2.306 3.070 0.274; H -1.663 0.420 -3.626; H -3.056 0.386 -2.514; H -2.980 -0.752 -3.873; H -0.813 -3.129 -3.775; H 0.459 -1.905 -3.536; H 0.265 -3.236 -2.369; H -3.362 -1.929 -0.467; H -3.314 -3.156 -1.758; H -2.161 -3.241 -0.403; H 2.262 -1.055 -0.629; H 0.490 -2.303 1.103; H -2.279 1.017 0.673; H -0.512 2.274 -1.057"}, "AlC3H11OSi (the monomer)": {"search": "The learned potential OrbMol-v2 relaxed 32 shaken starts, with its groups turned and its ligands swung about the metal. DFT relaxed the shape that it has in the crystal's start, and the potential's lowest. They ended within 0.3 kJ/mol.", "net_unpaired_electrons": 0, "ligand_atoms_at_bonding_distance": "Al has 2 H and 1 O", "dipole_D": 0.53, "structure_Å": "Si 0.476 -0.499 0.423; Al -1.472 1.547 -1.304; O -0.548 0.619 -0.236; C 1.777 0.409 1.422; C 1.288 -1.490 -0.948; C -0.524 -1.633 1.533; H -1.394 1.226 -2.858; H -2.375 2.699 -0.693; H 2.480 -0.296 1.894; H 2.363 1.091 0.786; H 1.314 1.008 2.221; H 1.975 -2.249 -0.539; H 1.871 -0.839 -1.619; H 0.537 -2.014 -1.560; H -1.024 -1.064 2.332; H 0.119 -2.390 2.010; H -1.300 -2.166 0.962"}}}, "run_times": ["r²SCAN single point on a molecule, to choose its spin, in VASP, 2 runs (17 to 34 atoms): 34 to 62 s each on 16 vCPUs (AMD EPYC, Intel Xeon).", "rev-vdW-DF2 relaxation of a crystal and its cell in VASP (68 atoms): 818 s on 16 vCPUs (Intel Xeon).", "single points on a crystal, up to r²SCAN+rVV10, in VASP (68 atoms): 328 s on 16 vCPUs (Intel Xeon).", "single points on a crystal, up to PBE0, in VASP (68 atoms): 6,120 s on 16 vCPUs (Intel Xeon).", "rev-vdW-DF2 single point on a molecule in its crystal's shape, in VASP (34 atoms): 91 s on 16 vCPUs (AMD EPYC).", "a search of a molecule's shapes, with the learned potential OrbMol-v2, 2 runs (17 to 34 atoms): 33 to 34 s each on 8 vCPUs (AMD EPYC).", "rev-vdW-DF2 relaxation of a molecule in VASP, 4 runs (17 to 34 atoms): 193 to 532 s each on 16 vCPUs (AMD EPYC, Intel Xeon).", "single points on a molecule, up to r²SCAN+rVV10, in VASP, 2 runs (17 to 34 atoms): 159 to 306 s each on 16 vCPUs (AMD EPYC, Intel Xeon).", "single points on a molecule, up to PBE0, in VASP, 2 runs (17 to 34 atoms): 88 to 141 s each on 16 vCPUs (AMD EPYC)."]}